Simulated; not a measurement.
{"formula": "Mg3ZnGa", "space_group": "C2/m", "property": "pair of antisites", "of": {"defect": "Ga and Zn on each other's sites", "charge": 0}, "method": {"name": "r²SCAN supercell, relaxed in a fixed cell", "program": "dft", "known_error": "It wasn't checked against measurement; in our tests larger cells changed it by up to 0.52 eV, and may change it by more where the two atoms aren't neighbours or leave their sites."}, "notes": ["Two nearby atoms of unlike elements, from among Ga, Mg and Zn, were exchanged in a supercell of 50 atoms that repeats every 9.6 Å, and all atoms were relaxed in the fixed cell.", "An element's sites are numbered in the order in which the structure lists them."], "caution": "Some of these results are doubtful; see the notes after them.", "structure": {"cell": {"a": 9.673, "b": 4.408, "c": 9.637, "beta": 107.74}, "sites": [["Mg", "4i", 0.0926, 0, 0.401], ["Mg", "4i", 0.2546, 0, 0.7395], ["Mg", "4i", 0.3996, 0, 0.0992], ["Zn", "4i", 0.3889, 0, 0.3953], ["Ga", "4i", 0.1115, 0, 0.1136]], "relaxed_in": "r²SCAN", "starting_structure": "a calculated one from the Alexandria database"}, "values": {"energy_to_exchange_two_nearby_atoms_eV": -0.02}, "ground_state": {"method": "r²SCAN", "program": "dft", "energy_above_hull_meV_per_atom": 58, "magnetic_order": "none"}, "notes_on_the_results": {"notes": ["The cheapest pair is Ga–Zn (3.18 Å), whose exchange takes −0.02 eV. Since that is below zero, the crystal is lower with some atoms exchanged than in this order.", "The mean distance to the atoms that were nearest to each site goes from 2.73 to 2.72 Å with Zn on Ga's site (4 Mg and 1 Ga, which end at 2.49 to 2.85 Å) and from 2.63 to 2.65 Å with Ga on Zn's site (2 Mg and 1 Zn, which end at 2.50 to 2.72 Å).", "A learned potential (PET-OMat) gave DFT its first guesses, and found no other low minimum by pushing the atoms around this pair, leaving aside any in which it goes back. Also relaxed: Mg2–Zn (2.71 Å), 0.47 eV higher; Ga–Mg2 (2.72 Å), 0.60 eV higher; Mg1–Zn (2.88 Å), 0.68 eV higher; Mg1–Zn (2.92 Å), 0.69 eV higher; Mg1–Zn (2.95 Å), 0.78 eV higher; Ga–Mg1 (2.83 Å), 0.83 eV higher; Mg3–Zn (2.89 Å), 0.83 eV higher; Ga–Mg3 (2.83 Å), 0.92 eV higher; Ga–Mg3 (2.98 Å), 1.13 eV higher. That comparison is only on the relaxation's coarser k-points."]}, "run_times": {"this_property": ["The learned potential PET-OMat, relaxations of a supercell with an antisite pair (50 atoms, 10 defect positions): 72 s on 16 vCPUs (AMD EPYC).", "r²SCAN relaxation in a fixed cell, 12 runs (50 atoms, 20 k-points): from 35 s (4 steps) to 2.9 min (9 steps) on 16 vCPUs, summing to 18 min.", "r²SCAN single point, 2 runs: 23 s (10 atoms, 800 k-points) and 1.9 min (50 atoms, 160 k-points) on 16 vCPUs (Intel Xeon).", "r²SCAN single point (10 atoms, 100 k-points): 9 s on 4 vCPUs (Intel Xeon).", "Together these used 5.6 vCPU-hours.", "Its runs, timed or not, include those on the perfect crystal."]}}